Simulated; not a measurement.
{"formula": "NiRu", "space_group": "Pmmn", "property": "relaxed structure and formation energy", "method": {"name": "r²SCAN", "program": "dft", "known_error": "On magnetic metals in our tests, it missed measured formation enthalpies by 0.08 eV per atom and volumes by 2% on average. Its competing phases and elements may have used any of our builds. Put on one zero, their energies agreed within 0.13 meV per atom in nine of ten, but about one magnetic run in fifty ended in another state."}, "notes": ["A learned potential took the relaxation's first steps, and DFT finished it. No distortion of lower symmetry was looked for, except any that an order of spins or orbitals brings, so the crystal may be unstable against one.", "The hull is built from a list of measured and predicted phases of these elements, in the same method. Most of those were relaxed by a learned potential and then loosely by DFT, which in a few left the potential's cell as it was.", "In our tests the cohesive energies of 22 transition metals missed by 0.4 eV per atom on average, and a compound carries its elements' errors in proportion.", "The states at the Fermi level are averaged over about 0.1 eV.", "The formation energy is relative to ferromagnetic fcc Ni and hcp Ru."], "caution": "Some of these results are doubtful; see the notes after them.", "values": {"formation_energy_eV_per_atom": 0.113, "energy_above_hull_meV_per_atom": 113, "cohesive_energy_eV_per_atom": 5.36, "band_gap_eV": 0.0, "states_at_fermi_level_per_eV_per_atom": 0.97, "unenhanced_sommerfeld_coefficient_mJ_per_K2_per_mol_of_atoms": 2.29, "density_g_per_cm3": 10.94, "volume_Å3_per_atom": 12.12, "magnetic_order": "antiferromagnetic", "kind_of_order_is_decided_in_this_method": false, "net_moment_μB_per_formula_unit": 0.0, "dimensions_of_bonding": 3, "is_polar": false, "nearest_neighbours_Å": {"Ni–Ru": 2.49}, "neighbours": {"Ni": "6 Ru (1 at 2.49, 1 at 2.60 and 4 at 2.61 Å) and 6 Ni (4 at 2.52 and 2 at 2.63 Å) [cuboctahedron]", "Ru": "6 Ni (1 at 2.49, 1 at 2.60 and 4 at 2.61 Å) and 6 Ru (4 at 2.57 and 2 at 2.63 Å) [cuboctahedron]"}, "lowest_mixture_of_other_formulas": [{"formula": "Ni", "share_of_atoms": 0.5}, {"formula": "Ru", "share_of_atoms": 0.5}], "energy_above_that_mixture_meV_per_atom": 113}, "structure": {"origin_choice": 2, "cell": {"a": 2.63, "b": 3.625, "c": 5.085}, "sites": [["Ni", "2a", 0.25, 0.25, 0.1134], ["Ru", "2a", 0.25, 0.25, 0.6243]], "relaxed_in": "r²SCAN", "before_relaxation": {"source": "a calculated one from the Alexandria database", "space_group": "Pmmn", "origin_choice": 2, "cell": {"a": 2.66, "b": 3.661, "c": 5.143}, "sites": [["Ni", "2a", 0.25, 0.25, 0.1145], ["Ru", "2a", 0.25, 0.25, 0.6245]]}}, "notes_on_the_results": {"notes": ["Another structure of this formula, one from the Materials Project in space group P-6m2, lies 81 meV per atom above the crystal.", "The magnetic order is undecided, since the lowest states are too close to rank with confidence. DFT often gives a metal weak moments that the real one lacks, so this one's may not be real."]}, "run_times": {"relaxation_and_ground_state": ["The learned potential PET-OMat, first guess at the structure, which DFT may not use (4 atoms): 12 s on 4 vCPUs (AMD EPYC).", "r²SCAN single point, 18 runs: from 4 s (4 atoms, 880 k-points, light settings) to 48 s (8 atoms, 2,210 k-points, spin-polarised) on 4 vCPUs, summing to 3.9 min.", "r²SCAN single point, 12 runs (8 atoms, spin-polarised, light settings): from 6 s (480 k-points) to 14 s (432 k-points) on 16 vCPUs, summing to 1.9 min.", "r²SCAN relaxation, 2 runs (4 atoms, 5 steps): 15 s (700 k-points) and 1.8 min (4,212 k-points) on 4 vCPUs.", "r²SCAN relaxation, 2 runs (5 steps): 14 s (4 atoms, 4,420 k-points) and 43 s (8 atoms, 2,210 k-points, spin-polarised) on 16 vCPUs (AMD EPYC).", "r²SCAN single point with band energies (8 atoms, 2,210 k-points, bands at 390 k-points, spin-polarised): 61 s on 4 vCPUs (AMD EPYC).", "Together these used 75 vCPU-minutes."]}}